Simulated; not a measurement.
{"formula": "KCuMnSe2S", "space_group": "Cmcm", "property": "relaxed structure and formation energy", "method": {"name": "r²SCAN", "program": "dft", "known_error": "On magnetic metals in our tests, it missed measured formation enthalpies by 0.08 eV per atom and volumes by 2% on average. Its competing phases and elements may have used any of our builds. Put on one zero, their energies agreed within 0.13 meV per atom in nine of ten, but about one magnetic run in fifty ended in another state."}, "notes": ["A learned potential took the relaxation's first steps, and DFT finished it. No distortion of lower symmetry was looked for, except any that an order of spins or orbitals brings, so the crystal may be unstable against one.", "The hull is built from a list of measured and predicted phases of these elements, in the same method. Most of those were relaxed by a learned potential and then loosely by DFT, which in a few left the potential's cell as it was.", "In our tests the cohesive energies of 22 transition metals missed by 0.4 eV per atom on average, and a compound carries its elements' errors in proportion.", "The states at the Fermi level are averaged over about 0.1 eV.", "Our list of phases has no other structure of this formula, so none was compared.", "Without a U, r²SCAN can turn an insulating sulfide or selenide with moments into a metal, as r²SCAN did GaV₄S₈ in our tests, though most such metals had no gap in HSE06 either.", "r²SCAN can give a metal moments that are too large, or that the real one lacks, and can choose the wrong order."], "values": {"formation_energy_eV_per_atom": -0.803, "energy_above_hull_meV_per_atom": 45, "cohesive_energy_eV_per_atom": 3.47, "band_gap_eV": 0.0, "states_at_fermi_level_per_eV_per_atom": 0.34, "unenhanced_sommerfeld_coefficient_mJ_per_K2_per_mol_of_atoms": 0.81, "density_g_per_cm3": 4.44, "volume_Å3_per_atom": 21.68, "magnetic_order": "ferromagnetic", "kind_of_order_is_decided_in_this_method": true, "net_moment_μB_per_formula_unit": 3.12, "dimensions_of_bonding": 3, "is_polar": false, "nearest_neighbours_Å": {"Cu–S": 2.26, "Cu–Se": 2.38, "Mn–Se": 2.55, "K–S": 3.24}, "neighbours": {"K": "2 S at 3.24 Å and 6 Se (2 at 3.33 and 4 at 3.42 Å)", "Cu": "2 S at 2.26 Å and 2 Se at 2.38 Å [CuS₂Se₂ tetrahedron, angles 106 to 122°]", "Mn": "4 Se at 2.55 Å and 2 S at 2.59 Å [MnSe₄S₂ octahedron, angles 87 to 93°]", "Se": "1 Cu at 2.38 Å, 2 Mn at 2.55 Å and 3 K (1 at 3.33 and 2 at 3.42 Å)", "S": "2 Cu at 2.26 Å (110° apart), 2 Mn at 2.59 Å and 2 K at 3.24 Å"}, "shortest_distances_of_other_pairs_Å": {"Cu–Mn": 3.15, "K–Cu": 3.63, "K–K": 3.7, "Cu–Cu": 3.7, "Mn–Mn": 3.7}, "lowest_mixture_of_other_formulas": [{"formula": "KCu2Se2", "space_group": "I4/mmm", "share_of_atoms": 0.305, "formation_energy_eV_per_atom": -0.648, "structure_is_from": "the Materials Project"}, {"formula": "CuMn2S4", "space_group": "Fd-3m", "share_of_atoms": 0.292, "formation_energy_eV_per_atom": -0.788, "structure_is_by_analogy": true}, {"formula": "K2Mn3Se4", "space_group": "Ibam", "share_of_atoms": 0.25, "formation_energy_eV_per_atom": -1.195, "structure_is_by_analogy": true}, {"formula": "K2Se3", "space_group": "Cmc2_1", "share_of_atoms": 0.103, "formation_energy_eV_per_atom": -0.954, "structure_is_from": "the Materials Project"}, {"formula": "K3CuSe13", "space_group": "P2/c", "share_of_atoms": 0.05, "formation_energy_eV_per_atom": -0.468, "structure_is_by_analogy": true}], "energy_above_that_mixture_meV_per_atom": 45}, "structure": {"cell": {"a": 3.7, "b": 14.152, "c": 9.939}, "sites": [["K", "4c", 0, 0.2606, 0.25], ["Cu", "4c", 0, 0.5396, 0.25], ["Mn", "4a", 0, 0, 0], ["Se", "8f", 0, 0.3794, 0.5397], ["S", "4c", 0, 0.9482, 0.25]], "relaxed_in": "r²SCAN", "before_relaxation": {"source": "a calculated one from the Open Quantum Materials Database", "space_group": "Cmcm", "cell": {"a": 3.696, "b": 14.405, "c": 9.811}, "sites": [["K", "4c", 0, 0.2567, 0.25], ["Cu", "4c", 0, 0.5348, 0.25], ["Mn", "4a", 0, 0, 0], ["Se", "8f", 0, 0.3823, 0.5377], ["S", "4c", 0, 0.9431, 0.25]]}}, "notes_on_the_results": {"notes": ["Through its 2 Se and 2 S, Cu shares edges with 4 Mn, and corners with 2 Cu (Cu–S–Cu 110°). Through its 4 Se and 2 S, Mn shares edges with 4 Cu and 2 Mn, and corners with 2 Mn (Mn–S–Mn 147°). That count leaves out K.", "The formation energy is relative to bcc K, fcc Cu, antiferromagnetic δ-Mn (lower in r²SCAN than its usual form), trigonal Se and orthorhombic S₈."]}, "run_times": {"relaxation_and_ground_state": ["The learned potential PET-OMat, first guess at the structure, which DFT may not use (12 atoms): 9 s on 4 vCPUs (AMD EPYC).", "r²SCAN single point, 2 runs (12 atoms, spin-polarised): 32 s (40 k-points) and 35 s (144 k-points, light settings) on 4 vCPUs (Intel Xeon).", "r²SCAN single point, 14 runs (spin-polarised): from 12 s (24 atoms, 72 k-points, light settings) to 1.9 min (48 atoms, 48 k-points, light settings) on 16 vCPUs (Intel Xeon), summing to 9.1 min.", "r²SCAN relaxation, 3 runs (spin-polarised): from 39 s (12 atoms, 144 k-points, 5 steps) to 42 s (24 atoms, 72 k-points, 5 steps) on 16 vCPUs (Intel Xeon), summing to 2.0 min.", "r²SCAN single point with band energies (12 atoms, 432 k-points, bands at 181 k-points, spin-polarised): 35 s on 16 vCPUs (Intel Xeon).", "Together these used 3.2 vCPU-hours."]}}